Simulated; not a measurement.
{"formula": "La2TiN3", "space_group": "C2/c", "property": "electric field gradients and quadrupole couplings", "method": {"name": "r²SCAN", "program": "dft", "known_error": "In our tests on 74 crystals, 83 quadrupole couplings of various elements lay typically 10% from the measured ones, and within 25% four times in five, though small ones can be far off."}, "notes": ["The gradients are for atoms at rest. Vzz is the tensor's principal value of largest size. A coupling is the size of eQVzz/h, for the isotope's tabulated quadrupole moment Q (Stone, IAEA, INDC(NDS)-0833, 2021). A site's number counts its element's sites in the structure's order."], "caution": "Some of these results are doubtful; see the notes after them.", "structure": {"cell": {"a": 5.664, "b": 11.15, "c": 12.224, "beta": 93}, "sites": [["La", "8f", 0.2312, 0.1129, 0.4273], ["La", "8f", 0.2281, 0.2009, 0.852], ["Ti", "8f", 0.2204, 0.4975, 0.8319], ["N", "4e", 0, 0.6142, 0.25], ["N", "4e", 0, 0.9966, 0.25], ["N", "8f", 0.1775, 0.3334, 0.3716], ["N", "8f", 0.2159, 0.0973, 0.0408]], "relaxed_in": "r²SCAN", "starting_structure": "a calculated one from the Alexandria database"}, "values": {"sites": {"La1": {"Vzz_1e21_V_per_m2": -12.5, "asymmetry": 0.33, "isotope": "139La", "quadrupole_coupling_size_MHz": 62.5, "highest_NQR_line_MHz": 13.2}, "La2": {"Vzz_1e21_V_per_m2": -7.1, "asymmetry": 1.0, "isotope": "139La", "quadrupole_coupling_size_MHz": 35.3, "highest_NQR_line_MHz": 6.77}, "Ti": {"Vzz_1e21_V_per_m2": -4.54, "asymmetry": 0.62, "isotope": "49Ti", "quadrupole_coupling_size_MHz": 27.1, "highest_NQR_line_MHz": 5.57}, "N1": {"Vzz_1e21_V_per_m2": -2.39, "asymmetry": 0.22, "Vzz_axis": "at 39° to its shortest bond (to Ti)", "isotope": "14N", "quadrupole_coupling_size_MHz": 1.18, "highest_NQR_line_MHz": 0.95}, "N2": {"Vzz_1e21_V_per_m2": -2.95, "asymmetry": 0.2, "Vzz_axis": "towards a neighbouring Ti", "isotope": "14N", "quadrupole_coupling_size_MHz": 1.46, "highest_NQR_line_MHz": 1.16}, "N3": {"Vzz_1e21_V_per_m2": -2.32, "asymmetry": 0.82, "Vzz_axis": "towards a neighbouring Ti", "isotope": "14N", "quadrupole_coupling_size_MHz": 1.15, "highest_NQR_line_MHz": 1.1}, "N4": {"Vzz_1e21_V_per_m2": -2.14, "asymmetry": 0.72, "Vzz_axis": "towards a neighbouring Ti", "isotope": "14N", "quadrupole_coupling_size_MHz": 1.06, "highest_NQR_line_MHz": 0.984}}}, "ground_state": {"method": "r²SCAN", "program": "dft", "energy_above_hull_meV_per_atom": 23, "magnetic_order": "none"}, "notes_on_the_results": {"notes": ["By Löwdin's projections, N1's p orbital along the axis of Vzz holds 1.44 electrons, and the two across it 1.38 each on average; N2's p orbital along the axis of Vzz holds 1.41 electrons, and the two across it 1.39 each on average; N3's p orbital along the axis of Vzz holds 1.42 electrons, and the two across it 1.37 each on average. These counts move charge from anions to cations, so they compare only between sites with like neighbours, and to about 0.03 electron. In our tests an imbalance of under 0.2 electron followed the gradient poorly.", "At La1, La2 and Ti, a coarser mesh of k-points may change the gradient by up to a quarter, or by 0.04 × 10²¹ V/m² where it is small.", "Where the asymmetry is near 1, Vzz's sign and axis say little."]}, "run_times": {"this_property": ["r²SCAN single point with electric field gradients, 2 runs (24 atoms): 25 s (240 k-points) and 42 s (605 k-points) on 16 vCPUs (AMD EPYC).", "r²SCAN single point (24 atoms, 240 k-points): 39 s on 16 vCPUs (AMD EPYC).", "Together these used 28 vCPU-minutes."]}}